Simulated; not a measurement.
{"formula": "SrLa2Ni", "space_group": "R3m", "property": "Bader charges", "method": {"name": "r²SCAN, with Bader's analysis of the density", "program": "our DFT code", "known_error": "In our tests on over 100 crystals, our DFT code's and VASP's mean charges of an element differed by 0.01 e in the median, and by about 0.3 e at most, in perchlorates, where our DFT code's match a calculation with all the electrons."}, "notes": ["A Bader charge is not an oxidation state: in a salt it's usually smaller, and in an alloy it also counts how the atoms share the space.", "Our own script averages the atoms' charges, and gives any maximum of the density on a bond between two like atoms of a non-metal or metalloid to those atoms."], "caution": "Some of these results are doubtful; see the notes after them.", "structure": {"cell": {"a": 4.165, "c": 30.291}, "sites": [["Sr", "3a", 0, 0, 0], ["La", "3a", 0, 0, 0.2176], ["La", "3a", 0, 0, 0.4516], ["Ni", "3a", 0, 0, 0.8354]], "relaxed_in": "r²SCAN", "starting_structure": "a calculated one from the Alexandria database"}, "values": {"mean_charges_e": null}, "ground_state": {"method": "r²SCAN", "program": "our DFT code", "energy_above_hull_meV_per_atom": 72, "magnetic_order": "ferromagnetic", "kind_of_order_is_decided_in_this_method": false}, "notes_on_the_results": {"notes": ["A run for this analysis departs from the ground state's: a moment differs by 0.97 μB. So one of the two isn't converged, or they are in different states. For that reason its figures, which follow, don't count as the crystal's values.", "Bader charges, in e, as each element's mean: La +0.68 and Ni −1.64.", "The density has maxima away from the nuclei, whose 0.15 electrons per formula unit belong to no atom.", "Some are so faint that a small change of the density could remove them. Sr has +0.42 e with them and about +0.30 without, so its charge is not settled.", "The atoms' regions have mean volumes, in Å³, of: Sr 43.3, La 38.6 and Ni 28.0. They leave out 2% of the cell, where the density is under 0.001 electrons per bohr³ or belongs to no atom.", "The remaining notes are on the crystal's structure and ground state.", "The magnetic order is undecided, since a rougher run with opposed spins, which are slight within the atomic spheres, ended near or below parallel spins and wasn't followed up. DFT often gives a metal weak moments that the real one lacks, so this one's may not be real."]}, "run_times": {"this_property": ["Our DFT code, r²SCAN single point with Bader charges (4 atoms, 1,728 k-points, spin-polarised): 3.1 min on 16 vCPUs (AMD EPYC)."]}}